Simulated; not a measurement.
{"formula": "Sr8NiAu2", "space_group": "C2/m", "property": "electric field gradients and quadrupole couplings", "method": {"name": "r²SCAN", "program": "our DFT code", "known_error": "These runs use our DFT code's usual PAW data, as the ground state did."}, "notes": ["The gradients are for atoms at rest. Vzz is the tensor's principal value of largest size. A coupling is the size of eQVzz/h, for the isotope's tabulated quadrupole moment Q (Stone, IAEA, INDC(NDS)-0833, 2021). A site's number counts its element's sites in the structure's order.", "Spin–orbit coupling is left out, which can move the gradients at and beside Au. In our tests it moved some heavy elements' by next to nothing, and Bi's in Bi₂Se₃ by over half.", "The gradients are those of the magnetic state, whose order, uneven filling of the orbitals or slight distortion can give a site a gradient or an asymmetry that the structure's symmetry forbids. Where it makes a site's atoms differ, the largest is given. An NQR line leaves out the hyperfine field of that order, which would split it."], "caution": "Some of these results are doubtful; see the notes after them.", "values": {"sites": {"Sr1": {"Vzz_1e21_V_per_m2": -5.72, "asymmetry": 0.06, "isotope": "87Sr", "quadrupole_coupling_size_MHz": 42.2, "highest_NQR_line_MHz": 7.03}, "Sr2": {"Vzz_1e21_V_per_m2": -3.2, "asymmetry": 0.91, "isotope": "87Sr", "quadrupole_coupling_size_MHz": 23.6, "highest_NQR_line_MHz": 3.65}, "Sr3": {"Vzz_1e21_V_per_m2": 4.08, "asymmetry": 0.68, "isotope": "87Sr", "quadrupole_coupling_size_MHz": 30.1, "highest_NQR_line_MHz": 4.82}, "Ni": {"Vzz_1e21_V_per_m2": -1.72, "asymmetry": 0.37, "isotope": "61Ni", "quadrupole_coupling_size_MHz": 6.74, "highest_NQR_line_MHz": 3.45}, "Au": {"Vzz_1e21_V_per_m2": -10.9, "asymmetry": 0.35, "Vzz_axis": "at 75° to its shortest bond (to Sr)", "isotope": "197Au", "quadrupole_coupling_size_MHz": 144, "highest_NQR_line_MHz": 73.6}}}, "structure": {"cell": {"a": 13.382, "b": 9.659, "c": 7.398, "beta": 107.91}, "sites": [["Sr", "4i", 0.1334, 0, 0.7538], ["Sr", "4i", 0.4208, 0, 0.2306], ["Sr", "8j", 0.1432, 0.2033, 0.2509], ["Ni", "2a", 0, 0, 0], ["Au", "4i", 0.3148, 0, 0.5578]], "relaxed_in": "r²SCAN", "starting_structure": "a calculated one from the Alexandria database"}, "ground_state": {"method": "r²SCAN", "program": "our DFT code", "energy_above_hull_meV_per_atom": null, "magnetic_order": "ferromagnetic", "kind_of_order_is_decided_in_this_method": false}, "notes_on_the_results": {"notes": ["The gradient at Au is less sure than the known error says. Those of linear gold(I) were 11 to 38% too small, and those of square-planar gold(III) up to 1.9 mm/s off, most of all where the measured one is near zero.", "The gradient at Ni is less sure than the known error says. In our repeats of gradients over 0.3 × 10²¹ V/m² that passed our other checks, our DFT code's and VASP's sizes differed by over a quarter at 17 of 48 sites of Ni, against 4% of the sites of most other elements.", "At Sr1, Sr2, Sr3 and Ni, a coarser mesh of k-points may change the gradient by up to a quarter, or by 0.04 × 10²¹ V/m² where it is small.", "Where the asymmetry is near 1, Vzz's sign and axis say little.", "The remaining notes are on the crystal's structure and ground state.", "The magnetic order is undecided, since no order with opposed spins was tried. DFT often gives a metal weak moments that the real one lacks, so this one's may not be real.", "We don't give the energy above the hull, which is in doubt."]}, "run_times": {"this_property": ["Our DFT code, r²SCAN single point with electric field gradients (11 atoms, 441 k-points, spin-polarised): 9.2 min on 16 vCPUs (Intel Xeon).", "Our DFT code, r²SCAN single point with electric field gradients on a coarser k-mesh as a check (11 atoms, 196 k-points, spin-polarised): 5.1 min on 16 vCPUs (Intel Xeon).", "Together these used 3.8 vCPU-hours."]}}